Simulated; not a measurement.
{"formula": "C7H10N6O8S", "space_group": "P-1", "property": "relaxed structure and formation energy", "method": {"name": "r²SCAN+rVV10", "program": "dft", "known_error": "On molecular and organic crystals with hydrogen in our tests, none with a Hubbard U, it put 14 formation energies 0.1 eV per atom below their measured enthalpies, and made volumes 5% too small, on average. Its competing phases and elements may have used any of our builds. Put on one zero, their energies agreed within 0.13 meV per atom in nine of ten, but about one magnetic run in fifty ended in another state."}, "notes": ["The hull is built from a list of measured and predicted phases of these elements, in the same method. Most of those were relaxed by a learned potential and then loosely by DFT, which in a few left the potential's cell as it was.", "The formation energy leaves out zero-point energy, which matters with so much hydrogen, and in our tests those of compounds rich in N–H bonds lay 0.06 to 0.19 eV per atom below their measured enthalpies.", "The cohesive energy is relative to free atoms, and not to free molecules.", "An organic compound can lie far above the hull and still keep, since its bonds change only over high barriers.", "The groups are judged by their atoms' distances, and leave out bonds to metals.", "A label such as C1 counts that element's sites, in the structure's order.", "The formation energy is relative to graphite, H₂ molecules, O₂ molecules, N₂ molecules and orthorhombic S₈.", "Our list of phases has no other structure of this formula, so none was compared."], "caution": "Some of these results are doubtful; see the notes after them.", "values": {"formation_energy_eV_per_atom": -0.279, "energy_above_hull_meV_per_atom": 467, "cohesive_energy_eV_per_atom": 4.4, "band_gap_eV": 1.75, "gap_is_direct": true, "least_direct_gap_eV": 1.75, "density_g_per_cm3": 1.86, "volume_Å3_per_atom": 9.46, "magnetic_order": "none", "covalent_groups_of_non_metals_per_formula_unit": {"C6H2N3O7": 1, "CH6N3S": 1, "H2O": 1}, "dimensions_of_bonding": 0, "is_polar": false, "nearest_neighbours_Å": {"H–O": 0.97, "H–N": 1.01, "C–H": 1.08, "O–N": 1.23, "C–O": 1.24, "C–N": 1.33, "C–C": 1.37, "C–S": 1.69}, "neighbours": {"C1 and C2": "1 H at 1.08 Å and 2 C at 1.37 to 1.39 Å (C–C–C 119°)", "C3, C4 and C5": "2 C at 1.37 to 1.46 Å and 1 N at 1.44 to 1.45 Å", "C6": "1 O at 1.24 Å and 2 C at 1.45 and 1.46 Å", "C7": "2 N at 1.33 and 1.36 Å (115° apart) and 1 S at 1.69 Å", "H1 and H2": "1 C at 1.08 Å", "H3 and H4": "1 N at 1.03 to 1.04 Å, facing 1 O at 2.11 to 2.24 Å (N–H···O 118 to 136°)", "H5": "1 O at 0.97 Å, facing 1 O at 2.14 Å (O–H···O 172°)", "H6": "1 O at 0.97 Å, facing 1 S at 2.51 Å (O–H···S 149°)", "H7 and H9": "1 N at 1.01 to 1.02 Å, facing 1 O at 1.91 to 1.97 Å (N–H···O 139 to 156°)", "H8 and H10": "1 N at 1.03 to 1.06 Å, facing 1 O at 1.62 to 1.73 Å (N–H···O 145 to 174°)", "O1, O2, O3, O4, O5 and O6": "1 N at 1.23 to 1.24 Å", "O7": "2 H at 0.97 Å (106° apart)", "O8": "1 C at 1.24 Å", "N1, N2 and N3": "2 O at 1.23 to 1.24 Å (122 to 123° apart) and 1 C at 1.44 to 1.45 Å", "N4": "3 H (1 at 1.03, 1 at 1.04 and 1 at 1.06 Å) and 1 N at 1.40 Å", "N5": "1 H at 1.03 Å, 1 C at 1.36 Å and 1 N at 1.40 Å (C–N–N 119°)", "N6": "2 H at 1.01 and 1.02 Å (120° apart) and 1 C at 1.33 Å", "S": "1 C at 1.69 Å"}, "lowest_mixture_of_other_formulas": [{"formula": "C3H3O3N3", "space_group": "C2/c", "share_of_atoms": 0.625, "formation_energy_eV_per_atom": -0.711, "structure_is_from": "the Materials Project"}, {"formula": "NH4HCO3", "space_group": "Pccn", "share_of_atoms": 0.312, "formation_energy_eV_per_atom": -0.965, "structure_is_from": "the Materials Project"}, {"formula": "C", "share_of_atoms": 0.031}, {"formula": "S", "share_of_atoms": 0.031}], "energy_above_that_mixture_meV_per_atom": 467}, "structure": {"cell": {"a": 6.876, "b": 9.791, "c": 9.958, "alpha": 94.56, "beta": 102.69, "gamma": 110.07}, "sites": [["C", "2i", -0.0033, 0.0122, 0.2172], ["C", "2i", 0.0057, 0.2254, 0.7272], ["C", "2i", 0.0736, 0.1403, 0.8179], ["C", "2i", 0.1364, 0.8437, 0.4002], ["C", "2i", 0.1392, 0.0813, 0.3451], ["C", "2i", 0.2241, 0.0031, 0.4461], ["C", "2i", 0.3767, 0.7987, 0.1285], ["H", "2i", 0.0624, 0.9233, 0.853], ["H", "2i", 0.0707, 0.3446, 0.7544], ["H", "2i", 0.2635, 0.5349, 0.0961], ["H", "2i", 0.2435, 0.534, 0.2618], ["H", "2i", 0.3036, 0.5631, 0.6344], ["H", "2i", 0.3475, 0.6199, 0.7923], ["H", "2i", 0.4168, 1.008, 0.1016], ["H", "2i", 0.4657, 0.5196, 0.2247], ["H", "2i", 0.4414, 0.0085, 0.7352], ["H", "2i", 0.4696, 0.2279, 0.6752], ["O", "2i", 0.1639, 0.3041, 0.279], ["O", "2i", 0.1912, 0.6291, 0.4416], ["O", "2i", 0.2556, 0.795, 0.6189], ["O", "2i", 0.2634, 0.1371, 0.0373], ["O", "2i", 0.3026, 0.349, 0.9732], ["O", "2i", 0.2947, 0.3046, 0.4974], ["O", "2i", 0.34, 0.5384, 0.7266], ["O", "2i", 0.3637, 0.0643, 0.5575], ["N", "2i", 0.199, 0.7515, 0.4922], ["N", "2i", 0.2047, 0.2398, 0.3763], ["N", "2i", 0.2225, 0.2134, 0.9508], ["N", "2i", 0.3479, 0.5679, 0.2006], ["N", "2i", 0.4455, 0.7221, 0.2236], ["N", "2i", 0.4647, 0.9446, 0.1662], ["S", "2i", 0.1991, 0.7144, 0.9728]], "relaxed_in": "r²SCAN+rVV10", "before_relaxation": {"source": "a measured one from the Crystallography Open Database", "space_group": "P-1", "cell": {"a": 7.169, "b": 9.772, "c": 10.329, "alpha": 94.9, "beta": 104.61, "gamma": 109.26}, "sites": [["C", "2i", 0.0022, 0.0161, 0.2239], ["C", "2i", 0.006, 0.2224, 0.7242], ["C", "2i", 0.0705, 0.1365, 0.8121], ["C", "2i", 0.1338, 0.8454, 0.4004], ["C", "2i", 0.1425, 0.0824, 0.3494], ["C", "2i", 0.2217, 0.0036, 0.4487], ["C", "2i", 0.3718, 0.7962, 0.1324], ["H", "2i", 0.0434, 0.9277, 0.8359], ["H", "2i", 0.057, 0.3245, 0.7496], ["H", "2i", 0.274, 0.541, 0.112], ["H", "2i", 0.275, 0.536, 0.254], ["H", "2i", 0.336, 0.565, 0.6627], ["H", "2i", 0.348, 0.616, 0.788], ["H", "2i", 0.424, 0.997, 0.12], ["H", "2i", 0.446, 0.528, 0.217], ["H", "2i", 0.454, 0.017, 0.743], ["H", "2i", 0.488, 0.236, 0.701], ["O", "2i", 0.1669, 0.3072, 0.2905], ["O", "2i", 0.1863, 0.6291, 0.4351], ["O", "2i", 0.2553, 0.7902, 0.6108], ["O", "2i", 0.2577, 0.1319, 0.0273], ["O", "2i", 0.2963, 0.3437, 0.9683], ["O", "2i", 0.3105, 0.3081, 0.4962], ["O", "2i", 0.3486, 0.546, 0.7388], ["O", "2i", 0.3552, 0.0635, 0.5606], ["N", "2i", 0.197, 0.75, 0.4878], ["N", "2i", 0.213, 0.2426, 0.3815], ["N", "2i", 0.2179, 0.2084, 0.9442], ["N", "2i", 0.348, 0.5664, 0.2011], ["N", "2i", 0.4398, 0.7209, 0.2253], ["N", "2i", 0.4571, 0.941, 0.1699], ["S", "2i", 0.1969, 0.7109, 0.98]]}}, "measured": ["Measured at 298 K: a = 7.169 Å, b = 9.772 Å, c = 10.329 Å, α = 94.90°, β = 104.61° and γ = 109.26° (Xie, Acta Crystallographica E, 2007; COD 2213733). The relaxed volume is 6.8% smaller. In the measured cell, the relaxed fractional coordinates put every atom but H within 0.13 Å of its measured place, and every H within 0.32 Å. A measured place of H is often rough, above all where it was found with X-rays, which hardly see H and put it too near the atom that it is bonded to."], "notes_on_the_results": {"notes": ["DFT reaches this structure both by itself and after a learned potential has taken the relaxation's first steps. No distortion of lower symmetry was looked for, except any that an order of spins or orbitals brings, so the crystal may be unstable against one.", "Its volume ends 7% smaller than in the measured structure from which it began. The calculation leaves out thermal and zero-point expansion.", "The strongest bonds, judged by their lengths, form separate C₆H₂O₇N₃, CH₆N₃S and H₂O groups, and the shortest contact between those is H–O at 1.62 Å. Between atoms other than H it is O–N at 2.64 Å.", "No moments survive from a start with parallel spins.", "The band gap is direct, at a point near k = (−0.3, 0.54, 0.23). The valence bands are as high at the zone-boundary point k = (0.5, 0, −0.5), to within 0.01 eV. Here k is in the reciprocal axes of the conventional cell.", "In our tests on crystals of molecules, so narrow a gap in r²SCAN+rVV10 was typically 25 to 40% narrower than HSE06's, which may itself be too narrow."]}, "run_times": {"relaxation_and_ground_state": ["The learned potential PET-MAD, first guess at the structure, which DFT may not use (64 atoms): 54 s on 4 vCPUs (AMD EPYC).", "r²SCAN+rVV10 single point, 2 runs (64 atoms, 18 k-points, spin-polarised): 14 to 25 s each on 16 vCPUs.", "r²SCAN+rVV10 relaxation, 4 runs (64 atoms): from 25 s (72 k-points, 2 steps) to 72 s (18 k-points, 13 steps) on 16 vCPUs, summing to 2.7 min.", "r²SCAN+rVV10 single point with band energies, 3 runs (64 atoms, 18 k-points): from 18 s (bands at 15 k-points) to 54 s (bands at 78 k-points) on 16 vCPUs, summing to 1.9 min.", "Together these used 88 vCPU-minutes."]}}